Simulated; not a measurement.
{"formula": "C7H6AuCl3N2", "space_group": "Cc", "property": "Bader charges", "method": {"name": "r²SCAN+rVV10, with Bader's analysis of the density", "program": "our DFT code", "known_error": "In our tests on over 100 crystals, our DFT code's and VASP's mean charges of an element differed by 0.01 e in the median, and by about 0.3 e at most, in perchlorates, where our DFT code's match a calculation with all the electrons."}, "notes": ["Sites are numbered by element in the order of the structure's list, and are given only where an element's atoms differ by 0.05 e or more.", "A Bader charge is not an oxidation state: in a salt it's usually smaller, and in an alloy it also counts how the atoms share the space.", "Our own script averages the atoms' charges, and gives any maximum of the density on a bond between two like atoms of a non-metal or metalloid to those atoms.", "The values leave out spin–orbit coupling."], "caution": "The crystal's structure or ground state is in some doubt; see the notes after the results.", "structure": {"cell": {"a": 8.335, "b": 20.826, "c": 6.397, "beta": 114.71}, "sites": [["Au", "4a", -0.0022, 0.1967, 0.0025], ["C", "4a", 0.0514, 0.4824, 0.9576], ["C", "4a", 0.0943, 0.0391, 0.7873], ["C", "4a", 0.1148, 0.1044, 0.7598], ["C", "4a", 0.2395, 0.0008, 0.3504], ["C", "4a", 0.2781, 0.1302, 0.7942], ["C", "4a", 0.4047, 0.0248, 0.8893], ["C", "4a", 0.4239, 0.0906, 0.8597], ["N", "4a", 0.1664, 0.4459, 0.0129], ["N", "4a", 0.4665, 0.3533, 0.204], ["H", "4a", 0.0517, 0.3898, 0.3889], ["H", "4a", 0.2249, 0.0519, 0.3699], ["H", "4a", 0.2916, 0.1812, 0.7732], ["H", "4a", 0.3492, 0.3785, 0.1412], ["H", "4a", 0.4628, 0.3193, 0.0856], ["H", "4a", 0.4665, 0.4802, 0.2592], ["Cl", "4a", 0.0651, 0.2464, 0.3477], ["Cl", "4a", 0.0839, 0.286, 0.8653], ["Cl", "4a", 0.3951, 0.3911, 0.6272]], "relaxed_in": "r²SCAN+rVV10", "starting_structure": "a measured one from the Crystallography Open Database"}, "values": {"mean_charges_e": {"Au": 0.87, "C": 0.19, "N": -1.21, "H": 0.24, "Cl": -0.41}, "charges_of_unlike_sites_e": {"C1": 0.94, "C2": 0.02, "C3": 0.29, "C4": 0.01, "C5": 0.0, "C6": 0.08, "C7": 0.0, "N1": -1.3, "N2": -1.11, "H1": 0.13, "H2": 0.1, "H3": 0.12, "H4": 0.51, "H5": 0.48, "H6": 0.12}, "mean_basin_volumes_Å3": {"Au": 21.3, "C": 10.2, "N": 17.0, "H": 4.7, "Cl": 30.7}}, "ground_state": {"method": "r²SCAN+rVV10", "program": "our DFT code", "energy_above_hull_meV_per_atom": 261, "magnetic_order": "none"}, "notes_on_the_results": {"notes": ["The remaining notes are on the crystal's structure and ground state.", "In our tests on crystals of molecules, so narrow a gap in r²SCAN+rVV10 was typically 25 to 40% narrower than HSE06's."]}, "run_times": {"this_property": ["Our DFT code, r²SCAN+rVV10 single point with Bader charges (38 atoms, 81 k-points): 19 s on 16 vCPUs (AMD EPYC)."]}}